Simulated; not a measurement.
{"formula": "MnNiRuSi", "space_group": "F-43m", "property": "relaxed structure and formation energy", "method": {"name": "r²SCAN", "program": "dft", "known_error": "On magnetic metals in our tests, it missed measured formation enthalpies by 0.08 eV per atom and volumes by 2% on average. Its competing phases and elements may have used any of our builds. Put on one zero, their energies agreed within 0.13 meV per atom in nine of ten, but about one magnetic run in fifty ended in another state."}, "notes": ["A learned potential took the relaxation's first steps, and DFT finished it. No distortion of lower symmetry was looked for, except any that an order of spins or orbitals brings, so the crystal may be unstable against one.", "The hull is built from a list of measured and predicted phases of these elements, in the same method. Most of those were relaxed by a learned potential and then loosely by DFT, which in a few left the potential's cell as it was.", "In our tests the cohesive energies of 22 transition metals missed by 0.4 eV per atom on average, and a compound carries its elements' errors in proportion.", "The states at the Fermi level are averaged over about 0.1 eV.", "Our list of phases has no other structure of this formula, so none was compared.", "r²SCAN can give a metal moments that are too large, or that the real one lacks, and can choose the wrong order."], "structure": {"cell": {"a": 5.814}, "sites": [["Mn", "4a", 0, 0, 0], ["Ni", "4c", 0.25, 0.25, 0.25], ["Ru", "4d", 0.75, 0.75, 0.75], ["Si", "4b", 0.5, 0.5, 0.5]], "relaxed_in": "r²SCAN", "before_relaxation": {"source": "a calculated one from the Open Quantum Materials Database", "space_group": "F-43m", "cell": {"a": 5.828}, "sites": [["Mn", "4a", 0, 0, 0], ["Ni", "4c", 0.25, 0.25, 0.25], ["Ru", "4d", 0.75, 0.75, 0.75], ["Si", "4b", 0.5, 0.5, 0.5]]}}, "values": {"formation_energy_eV_per_atom": -0.469, "energy_above_hull_meV_per_atom": 71, "cohesive_energy_eV_per_atom": 5.18, "band_gap_eV": 0.0, "states_at_fermi_level_per_eV_per_atom": 0.31, "unenhanced_sommerfeld_coefficient_mJ_per_K2_per_mol_of_atoms": 0.72, "density_g_per_cm3": 8.21, "volume_Å3_per_atom": 12.28, "magnetic_order": "ferromagnetic", "kind_of_order_is_decided_in_this_method": true, "net_moment_μB_per_formula_unit": 4.97, "dimensions_of_bonding": 3, "is_polar": false, "nearest_neighbours_Å": {"Mn–Ni": 2.52, "Mn–Ru": 2.52, "Ni–Si": 2.52}, "neighbours": {"Mn": "4 Ni at 2.52 Å, 4 Ru at 2.52 Å and 6 Si at 2.91 Å", "Ni": "4 Mn at 2.52 Å, 4 Si at 2.52 Å and 6 Ru at 2.91 Å", "Ru": "4 Mn at 2.52 Å, 4 Si at 2.52 Å and 6 Ni at 2.91 Å", "Si": "4 Ni at 2.52 Å, 4 Ru at 2.52 Å and 6 Mn at 2.91 Å"}, "lowest_mixture_of_other_formulas": [{"formula": "Ru2MnSi", "space_group": "Fm-3m", "share_of_atoms": 0.5, "formation_energy_eV_per_atom": -0.57, "structure_is_from": "the Materials Project"}, {"formula": "Mn6Ni16Si7", "space_group": "Fm-3m", "share_of_atoms": 0.382, "formation_energy_eV_per_atom": -0.518, "structure_is_from": "the Materials Project"}, {"formula": "MnNiSi", "space_group": "Pnma", "share_of_atoms": 0.079, "formation_energy_eV_per_atom": -0.529, "structure_is_from": "the Materials Project"}, {"formula": "Mn3Ni2Si", "space_group": "Fd-3m", "share_of_atoms": 0.04, "formation_energy_eV_per_atom": -0.409, "structure_is_from": "the Materials Project"}], "energy_above_that_mixture_meV_per_atom": 71}, "notes_on_the_results": {"notes": ["The formation energy is relative to antiferromagnetic δ-Mn (lower in r²SCAN than its usual form), ferromagnetic fcc Ni, hcp Ru and diamond Si."]}, "run_times": {"relaxation_and_ground_state": ["The learned potential PET-OMat, first guess at the structure, which DFT may not use (4 atoms): 7 s on 4 vCPUs (Intel Xeon).", "r²SCAN single point, 9 runs (spin-polarised): from 5 s (4 atoms, 6×6×6 k-mesh) to 75 s (8 atoms, 968 k-points) on 4 vCPUs (Intel Xeon), summing to 4.7 min.", "r²SCAN relaxation (4 atoms, 9×9×9 k-mesh, spin-polarised, 5 steps): 11 s on 4 vCPUs (Intel Xeon).", "r²SCAN relaxation, 3 runs (spin-polarised): from 6 s (8 atoms, 384 k-points, 4 steps) to 11 s (8 atoms, 392 k-points, 6 steps) on 16 vCPUs (AMD EPYC), summing to 26 s.", "r²SCAN single point with band energies, 3 runs (4 atoms, 16×16×16 k-mesh, spin-polarised): from 18 s (bands at 2 k-points) to 30 s (bands at 145 k-points) on 4 vCPUs (Intel Xeon), summing to 66 s.", "Together these used 31 vCPU-minutes."]}}